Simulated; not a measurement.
{"property": "capture of carriers at a defect's level", "host": "rutile SnO₂", "formula": "SnO2", "space_group": "P4_2/mnm", "defect": "a vacancy of O", "symbol": "v_O", "level": "(+2/+1)", "series": ["Capture at the levels of v_O in rutile SnO₂", "Capture at the (+2/+1) level of v_O in rutile SnO₂, alone and with a neighbouring defect", "Capture at the (+2/+1) level of defects on a site of O in rutile SnO₂", "Capture at the (+2/+1) level of a vacancy on an anion's site, in several hosts"], "method": "Every value is calculated by DFT, and not measured, in our plane-wave PAW DFT code. Each is under its method's name: the screened hybrid HSE06; DD-r²SCAN, which is r²SCAN with a share of 1/ε∞ = 0.243 of unscreened exact exchange; the middle-range hybrid HISS; or plain r²SCAN, whose gap is too narrow. The cell has 120 sites, on r²SCAN's lattice, with one mean-value k-point and smooth cutoffs centred on 510 eV (HSE06 and HISS) and 540 eV (DD-r²SCAN and r²SCAN). Each charge's start came from a search of many sites, shapes and spins in r²SCAN and HSE06, on an earlier build. HSE06 relaxed those starts. To find two states that a downhill path joins, one charge's structure is then given the other charge and relaxed. Each method relaxed both states at those spins, and followed each along the line through the minima, with closed shells kept unpolarised. Lower electronic states were searched for at both minima's structures, and not at the other points. The points take a looser SCF tolerance than the default, which moved a test's energy by under 0.2 meV. Where the carrier leaves its orbital on the defect, the difference of the two curves is extended as a straight line. Levels have Kumagai and Oba's correction (Phys. Rev. B 89, 195205), and count from that method's own band edges. The ions beyond the cell are added, as a second vibration that a point charge displaces, to the relaxation energies, Huang–Rhys factors, light, barriers and cross-sections. Cross-sections follow Alkauskas, Yan and Van de Walle (Phys. Rev. B 90, 075202), on each method's anharmonic curves. All take HSE06's electron–phonon coupling with the bands within 26 meV of the edge, uncorrected for the cell's charge, and a point charge's Sommerfeld factor at HSE06's harmonic mean mass. That analysis is by our own code. There is no spin–orbit coupling, dispersion term, vibrational entropy or narrowing of the gap by vibrations.", "lab_check": {"result": "This kind missed most of the marks that were set before it was compared with measurements. Only its levels passed. The figures are HSE06's, mostly for Si, Ge and GaN, and no gate oxide or silicon nitride was checked.", "levels": "Passed in HSE06 and DD-r²SCAN, and missed in the other two. 55 of 57 were found, and missed by 0.13 eV on average (10% of the gap), and by up to 0.67. DD-r²SCAN's missed by 0.13, HISS's by 0.18 and r²SCAN's by 0.28. Differences within a host missed by 0.14 eV, which is 90% of their mean size, though those over 0.2 eV had the right sign in 93% of pairs. The only three in oxides (Ga₂O₃ and ZnO) were all about 0.4 eV too shallow (34 to 71% of their depth). HSE06's gaps of GaN and AlN are 8% too narrow, and the other hybrids' 5 to 16% too wide. Oxides' gaps may be further off.", "relaxation_energies": "Missed. 20 were too large by 0.17 eV on average (53% of the measured mean), as an offset and not a factor, and the other hybrids' were larger still. In GaN about 0.07 eV of that comes from how the measured ones are defined. Changes within a host were good to 28%, and those over 0.1 eV had the right sign in 96% of pairs. Ten phonon energies were 37% too low, largely as they leave out the ions beyond the cell.", "light": "Missed. All 16 energies were too low, by 0.45 eV on average (17%; DD-r²SCAN's missed by 12% and HISS's by 11%) and by up to 1.3 in ZnO, though changes over 0.2 eV within a host all had the right sign. Ten widths in GaN were within 11% on average, but their order was unreliable.", "cross_sections": "Missed badly. 30 of 44 got a value. The 16 that release under three times their relaxation energy were off by a median factor of 10, and by up to 10⁵. The other 14 were off by a median factor of about 6,000, and by up to 10¹⁰ or more, nearly all too low, as were all 7 at attractive centres.", "barriers": "Missed. The cross-sections' own had a value for only 11, which missed by 0.02 eV on average, or as much as their size. Of the 16 classical barriers on the curves, 8 were under 0.1 eV, and the rest were 0.12 to 2.3 eV. So a high barrier or a small cross-section here doesn't show that the real capture is slow."}, "known_error": "A random sample, of 69 levels of 25 defects, was repeated in HSE06 in a cell about twice as large, at one k-point. In gaps over 2 eV the levels moved by 0.3% of the gap on average, the relaxation energies by 1.5% of their mean and the barriers by 5% of theirs. In narrower gaps those were 1.3%, 7% and 27%, the last mostly in a few cases. Cross-sections typically moved under twofold, but at worst by over 10⁵ (in Ge). By the later, fuller set of those repeats, about one in nine distances between the minima, and one in seven Huang–Rhys factors, moved by 10% or more. Searching 26 crossings in all coordinates changed their barriers by about 20% of their mean, and lowered 5 by over 0.1 eV. In a small cell, VASP's HSE06 repeated 172 sums of the two relaxation energies to 0.3% of their mean in the wider gaps, and to 0.5% in the narrower. In one more it ended in another electronic state, and was 55% higher. A barrier that rests on an extended curve is rough. Searching 61 defects again, with three times the random moves, found a lower state at 7 of their 183 stable charges (4%).", "definitions": "Q is the mass-weighted distance along the straight line from the higher charge's minimum (x = 0) to the lower's (x = 1). A charge's relaxation energy is its energy at the other's structure above its own minimum. Its phonon energy is from the cell's curvature along Q about that minimum, and its Huang–Rhys factor counts the phonons in its relaxation. A barrier on the curves is the least classical energy at which the two states meet, with the carrier at its band's edge. Tunnelling or a crossing off the line can make a real activation energy far lower, and a repulsive centre's field adds to it. Marcus's is (released − λ)²/4λ, for the mean relaxation energy λ, where the two are within twofold. A capture is inverted if it releases more than the final charge's relaxation energy. Light's energies are vertical ones, between the level and that band's edge. They're given where they lie in the gap and both charges keep the carrier on the defect, and don't show that it glows. A width is at half height, for a Gaussian. It takes one vibration along the line for all those in the cell, and so is narrower than they would give wherever soft and stiff ones both take part. A cross-section is for direct capture by many phonons alone, into one final structure, and is the coefficient over √(3kT/m), with the density-of-states mass. It leaves out capture through excited or hydrogen-like states, other vibrations, Auger capture and light, so a real one can be far larger. The carrier is taken to be in its band, though many oxides trap holes by themselves. A host's atom between the sites, with an empty site beside it, has sometimes just swung aside by about 1 Å, with its bonds whole. A small v is a vacancy.", "band_gap_eV": {"HSE06": 2.86, "DD-r²SCAN": 3.99, "HISS": 4.05, "r²SCAN": 1.78}, "level_above_valence_band_eV": {"HSE06": 2.42, "DD-r²SCAN": 3.0, "HISS": 3.23, "r²SCAN": 1.41}, "distance_between_the_minima_u½Å": {"HSE06": 3.0, "DD-r²SCAN": 3.12, "HISS": 3.15, "r²SCAN": 2.99}, "longest_move_of_an_atom_Å": {"HSE06": 0.14, "DD-r²SCAN": 0.15, "HISS": 0.15, "r²SCAN": 0.14}, "part_of_each_relaxation_energy_from_ions_beyond_the_cell_eV": 0.28, "states": [{"charge": 2, "net_spin_μB": 0, "structure_in_HSE06": "A 3-fold site of O is empty.", "relaxation_energy_eV": {"HSE06": 0.91, "DD-r²SCAN": 1.03, "HISS": 1.1, "r²SCAN": 0.84}, "phonon_energy_meV": {"HSE06": 24, "DD-r²SCAN": 25, "HISS": 26, "r²SCAN": 23}, "Huang_Rhys_factor": {"HSE06": 30.0, "DD-r²SCAN": 33.0, "HISS": 35.0, "r²SCAN": 28.0}}, {"charge": 1, "net_spin_μB": 1, "structure_in_HSE06": "A 3-fold site of O is empty.", "relaxation_is_a_rough_one_from_an_extended_curve_in": "HSE06, DD-r²SCAN, HISS and r²SCAN", "relaxation_energy_eV": {"HSE06": 0.72, "DD-r²SCAN": 0.89, "HISS": 0.95, "r²SCAN": 0.68}, "phonon_energy_meV": {"HSE06": 21, "DD-r²SCAN": 24, "HISS": 25, "r²SCAN": 20}, "Huang_Rhys_factor": {"HSE06": 24.0, "DD-r²SCAN": 29.0, "HISS": 30.0, "r²SCAN": 23.0}}], "electron_capture": {"reaction": "v_O(+2) + e⁻ → v_O(+1)", "centre": "attractive", "energy_released_eV": {"HSE06": 0.44, "DD-r²SCAN": 0.99, "HISS": 0.82, "r²SCAN": 0.36}, "barrier_rests_on_an_extended_curve_in": "HSE06, DD-r²SCAN, HISS and r²SCAN", "barrier_on_the_curves_eV": {"HSE06": 0.03, "DD-r²SCAN": 0.0, "HISS": 0.0, "r²SCAN": 0.04}, "Marcus's_barrier_eV": {"HSE06": 0.04, "DD-r²SCAN": 0.0, "HISS": 0.01, "r²SCAN": 0.05}, "absorbed_light_that_frees_the_carrier_eV": {"HSE06": 1.35, "DD-r²SCAN": 2.02, "HISS": 1.92, "r²SCAN": 1.2}, "doubts_on_the_cross_section": "A value over 1.9e-13 cm² passes what s-wave scattering allows at 300 K, so it only shows that the capture is very fast.", "direct_multiphonon_cross_section_at_300_K_cm²": {"HSE06": 2.8e-12, "DD-r²SCAN": 8.3e-12, "HISS": 6.7e-12, "r²SCAN": 2e-12}, "its_range_among_the_hybrids_in_decades": 0.5, "in_HSE06": {"coupling_eV_per_u½Å": 0.26, "coupling_taken_at": "v_O(+1)", "Sommerfeld_factor_at_300_K": 14.0, "coefficient_at_300_K_cm³_per_s": 6.8e-05, "cross_section_cm²": {"150 K": 5.1e-12, "450 K": 1.9e-12}, "its_activation_energy_near_300_K_eV": -0.02}}, "hole_capture": {"reaction": "v_O(+1) + h⁺ → v_O(+2)", "centre": "repulsive", "energy_released_eV": {"HSE06": 2.42, "DD-r²SCAN": 3.0, "HISS": 3.23, "r²SCAN": 1.41}, "barrier_on_the_curves_eV": {"r²SCAN": 0.09}, "Marcus's_barrier_eV": {"HSE06": 0.79, "DD-r²SCAN": 1.09, "HISS": 1.18, "r²SCAN": 0.14}, "emitted_light_eV": {"HSE06": 1.51, "DD-r²SCAN": 1.97, "HISS": 2.13, "r²SCAN": 0.58}, "its_width_at_0_K_eV": {"HSE06": 0.47, "DD-r²SCAN": 0.49, "HISS": 0.5, "r²SCAN": 0.45}, "doubts_on_the_cross_section": "The coupling along the line is very weak, as it is where symmetry forbids it, so other vibrations, or a band just past the edge, may carry the capture.", "direct_multiphonon_cross_section_at_300_K_cm²": {"HSE06": "under 1e-24", "DD-r²SCAN": "under 1e-24", "HISS": "under 1e-24", "r²SCAN": "under 1e-24"}, "in_HSE06": {"coupling_eV_per_u½Å": 0.0001, "coupling_taken_at": "v_O(+1)", "Sommerfeld_factor_at_300_K": 0.00067}}, "agreement_between_methods": {"the_level_lies": {"in the gap's upper half": "HSE06, DD-r²SCAN, HISS and r²SCAN"}, "the_lower_barrier_on_the_curves_is": {"the electron's": "HSE06, DD-r²SCAN and HISS", "neither, within 0.05 eV or both too high": "r²SCAN"}, "the_electron's_capture_is": {"not inverted": "HSE06, HISS and r²SCAN", "inverted": "DD-r²SCAN"}, "the_hole's_capture_is": {"inverted": "HSE06, DD-r²SCAN, HISS and r²SCAN"}, "range_of_λ_among_the_hybrids_as_percent_of_its_mean": 23}, "atoms_in_HSE06": {"orbital_that_takes_the_carrier": "By Löwdin's projections at x = 0.5 and one k-point, which can make like atoms differ, it has 14% on Sn2 (mostly p), 13% on Sn1 (mostly p), 8% on Sn3 (mostly p) and 5% on O1 (mostly p), and 17% on the half of the atoms that is furthest from the defect.", "bonds_and_near_distances_that_change_most_Å_from_+2_to_+1": ["Sn3–Sn1 4.217 → 3.979", "Sn2–Sn3 4.218 → 3.980", "Sn2–Sn1 3.517 → 3.333", "O1–Sn4 2.236 → 2.122", "O2–Sn1 1.959 → 2.007", "O3–Sn2 1.959 → 2.007", "Sn3–O4 1.937 → 1.976", "O1–Sn1 2.014 → 2.049", "Sn2–O1 2.014 → 2.048"], "shortest_distances_between_a_vacancy's_neighbours_Å": ["Sn–Sn 3.52 → 3.33 (3.20 in the perfect crystal)", "Sn–Sn 4.22 → 3.98 (3.73 in the perfect crystal)", "Sn–Sn 4.22 → 3.98 (3.73 in the perfect crystal)"], "columns": "atom | place at x = 0, in Å from the defect's middle | move to x = 1, in Å | moments at x = 0 and 1, in μB | Bader charges likewise", "nearest_atoms": ["Sn1 | 1.06 -1.06 -1.76 | -0.08 0.08 0.09 | 0.00 0.18 | 2.55 2.35", "Sn2 | 1.06 -1.06 1.76 | -0.08 0.08 -0.09 | 0.00 0.18 | 2.55 2.35", "Sn3 | -1.66 1.65 0.00 | 0.08 -0.08 0.00 | 0.00 0.11 | 2.55 2.45", "O1 | 1.75 -1.75 0.00 | 0.07 -0.07 0.00 | 0.00 0.07 | -1.28 -1.29", "O2 | 1.90 -1.90 -3.31 | -0.04 0.04 0.08 | 0.00 0.00 | -1.31 -1.32", "O3 | 1.91 -1.90 3.31 | -0.04 0.04 -0.08 | 0.00 0.00 | -1.31 -1.32", "O4 | -3.01 3.03 0.00 | 0.04 -0.06 0.00 | 0.00 0.00 | -1.32 -1.32", "Sn4 | 3.33 -3.33 0.00 | -0.01 0.01 0.00 | 0.00 0.02 | 2.62 2.62"]}, "curves_in_HSE06": {"columns": "x | Q in u½Å | the cell's energy in eV above its own minimum, of v_O(+2) | of v_O(+1). Brackets mark a point that the curve leaves out, as one charge's electrons are changing their state there or before it, and a dash one that wasn't obtained.", "points": ["-2.07 | -6.22 | 2.599 | (3.171)", "-1.52 | -4.55 | 1.398 | (1.969)", "-0.99 | -2.96 | 0.597 | (1.147)", "-0.47 | -1.42 | 0.138 | (0.624)", "0.00 | 0.00 | 0.000 | (0.324)", "0.25 | 0.75 | 0.039 | (0.204)", "0.50 | 1.50 | 0.157 | 0.102", "0.75 | 2.25 | 0.354 | 0.028", "1.00 | 3.00 | 0.631 | 0.000", "1.57 | 4.72 | 1.569 | 0.183", "2.02 | 6.06 | 2.580 | 0.621", "2.49 | 7.48 | 3.915 | 1.410", "2.99 | 8.98 | (5.537) | 2.603"]}, "host_crystal": {"primitive_cell_Å": ["0.0000 0.0000 3.2007", "4.7596 0.0000 0.0000", "0.0000 4.7596 0.0000"], "supercell_matrix": [[-2, 2, -1], [2, -1, -2], [-2, -2, 1]], "nearest_image_Å": 12.4, "means_over_directions_in_r²SCAN": {"optical_permittivity": 4.12, "static_permittivity": 11.2, "mean_longitudinal_optical_phonon_meV": 79}, "masses_of_one_band_and_valley_in_HSE06": {"electron": {"density_of_states": 0.23, "harmonic_mean": 0.23}, "hole": {"density_of_states": 1.4, "harmonic_mean": 1.4}}}, "run_times": ["HSE06 relaxation and search for lower electronic states in our DFT code, 3 runs (119 atoms): 17 to 19 s each on one H100.", "HSE06 in our DFT code: both charges' relaxations, the points of both curves, and the searches for lower electronic states (119 atoms): 116 s on one H100.", "HSE06 relaxation of the perfect supercell, and band edges in the primitive cell, in our DFT code (120 atoms): 16 s on one H200.", "HSE06 electron–phonon couplings with the band edges in our DFT code (119 atoms): 63 s on one H100.", "DD-r²SCAN in our DFT code: both charges' relaxations, the points of both curves, and the searches for lower electronic states (119 atoms): 174 s on one H100.", "DD-r²SCAN relaxation of the perfect supercell, and band edges in the primitive cell, in our DFT code (120 atoms): 12 s on one H200.", "HISS in our DFT code: both charges' relaxations, the points of both curves, and the searches for lower electronic states (119 atoms): 148 s on one H100.", "HISS relaxation of the perfect supercell, and band edges in the primitive cell, in our DFT code (120 atoms): 22 s on one H200.", "r²SCAN in our DFT code: both charges' relaxations, the points of both curves, and the searches for lower electronic states (119 atoms): 602 s on 32 vCPUs (AMD EPYC 9755).", "r²SCAN relaxation of the perfect supercell, and band edges in the primitive cell, in our DFT code (120 atoms): 14 s on 32 vCPUs (Intel Xeon)."]}